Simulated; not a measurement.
{"formula": "Sc3Pd3Zn2", "space_group": "P6_3/mcm", "property": "optical response and colour of a metal", "method": {"name": "r²SCAN", "program": "dft", "known_error": "In our tests on 21 metals, its reflectance near 633 nm missed the measured one by 4 percentage points in the median, but by 19 to 28 in copper, TiN and AuAl₂, and in an earlier test by 38 in VN."}, "notes": ["The spectrum is that of independent particles, without local fields or spin–orbit coupling. The free electrons' damping isn't calculated, but taken as 0.1 eV. The transitions between bands are smeared by 0.1 eV, and their lifetimes, which would smooth peaks and dips, are left out.", "A reflectance is a flat surface's at normal incidence, and the colour is that of its mirror reflection in daylight. They and ε are means over polarisations. The film is free-standing and has that mean ε, and the sunlight is AM1.5G. The sphere is far smaller than the wavelength, and a value for a range is a mean over photon energy.", "The lowest plasmon is taken as the first energy at which ε₁ rises through zero with an ε₂ under 2, or under 5 if that zero is sharp. The strongest peak of energy loss can lie far higher. Over 8 eV ε₁ often grazes zero, so the plasmon can be many eV wide, and another zero could have counted. Its energy hasn't been tested against measurement."], "values": {"unscreened_plasma_energy_of_free_electrons_eV": 3.35, "least_unscreened_plasma_energy_over_polarisations_eV": 3.12, "polarisation_of_plasmon_and_onset": "along c", "lowest_plasmon_eV": 11.91, "interband_onset_eV": null, "reflectance_percent": {"450 nm": 42, "550 nm": 56, "633 nm": 63, "650 nm": 65}, "permittivity_at_633_nm": {"ε1": -8.3, "ε2": 12}, "interband_ε2": {"0.5 eV": 81, "0.75 eV": 68, "1 eV": 53, "1.25 eV": 34, "1.5 eV": 23, "2 eV": 12, "3 eV": 10, "5 eV": 7.9}, "plasmonic_quality_−ε1/ε2_at_633_nm": 0.67, "colour_CIELAB": {"L*": 80, "a*": 1, "b*": 14, "C*": 14}, "sunlight_absorbed_by_an_opaque_piece_percent": 36, "daylight_through_a_10_nm_film_percent": 36, "width_of_hyperbolic_range_eV": 0.0, "absorption_of_a_small_sphere_in_water_um2_per_um3": {"400 to 700 nm": 24, "700 to 1350 nm": 4.2}, "mean_interband_ε2_from_800_to_2500_nm": 50}, "structure": {"cell": {"a": 7.837, "c": 5.273}, "sites": [["Sc", "6g", 0.2615, 0, 0.25], ["Pd", "6g", 0.6036, 0, 0.25], ["Zn", "4d", "1/3", "2/3", 0]], "relaxed_in": "r²SCAN", "starting_structure": "a calculated one from the Alexandria database"}, "ground_state": {"method": "r²SCAN", "program": "dft", "energy_above_hull_meV_per_atom": 77, "magnetic_order": "none"}, "notes_on_the_results": {"notes": ["The free electrons' plasma energy is 3.35 eV (3.1 across c and 3.8 along c). The plasmon is given for light polarised along c, where the crystal conducts best. That polarisation's ε₁ first rises through zero at 2.81 eV, but with an ε₂ of 7.1 that is too damped to count as a plasmon. The lowest zero that is sharp, or has little loss, is the plasmon at 11.91 eV.", "For light polarised along c, the ε₂ of the transitions between bands is already over 1 at 0.3 eV, the lowest energy that is looked at, so no onset is given. A clear window, in which it stays under 1 just above the plasmon, is looked for only where the plasmon lies under 5 eV.", "At 633 nm, depending on the polarisation, it reflects 64% across c and 61% along c, a contrast of 4 points by the unrounded values.", "The absorption of a small sphere of it in water has no strong, clear peak between 0.5 and 5 eV, but rises to 68 μm² per μm³ by 5 eV. The sphere's plasmon needs ε₁ near −3.5 and a small ε₂.", "From 2.81 eV to 3.57 eV, ε₁ is negative for one polarisation and positive for another, and that is the widest of several such stretches. But to count as hyperbolic it has to be larger in size than ε₂ in both, and no such range is 0.05 eV wide. Within that stretch it comes nearest at 3.16 eV, where ε is −1.9 + 9.8i across c and 3.1 + 9.2i along c."]}, "run_times": {"this_property": ["r²SCAN single point with independent-particle optics (16 atoms, 288 k-points, 257 bands, k·p interpolation between the k-points): 6.4 min on 4 vCPUs (Intel Xeon)."]}}